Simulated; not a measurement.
{"material": "amorphous Al₅₅Si₃₇Ti₈ oxide", "family": "amorphous high-κ oxides", "design": {"base": "Al", "second": "Ti", "second_percent": 8, "third": "Si", "third_percent": 37, "fourth": null, "fourth_percent": 0, "nitrogen": 0}, "nominal_atomic_percent": {"Al": 20.18, "O": 63.3, "Si": 13.58, "Ti": 2.94}, "method": "One cell of this glass, which learned potentials quenched from the melt and DFT then relaxed. One cell's values scatter about the glass's. Springs kept the hot anions from pairing. So fast a quench leaves more disorder than a real glass has, and the composition may really crystallise or unmix. VASP then calculated the cells in r²SCAN+rVV10 at one k-point, without spin. A cell counts as relaxed if no force is over 0.15 eV/Å. A learned potential proposes how the ions follow a strain or a field, and directions in which it slides are pinned. That can leave one cell's modulus a fifth too high. The moduli are Voigt's averages, an upper bound. Neighbours are counted within 1.32 times the cation's usual distance to its three nearest anions, and their means are over the cations. The mean bond length averages each kind of bond's median. The formation energy is from the elements' crystals and molecules, whose runs had their own cutoff and k-meshes, with no correction. The electrons' responses are plain r²SCAN's. The spectrum is of independent electrons on a finer mesh, with the empty bands raised by HSE06's shift. Tauc's line is fitted where α is 30,000 to 100,000 per cm, and no gap is given where it ends well below the cells' lowest transitions. The index is at 633 nm, from ε∞ in a finite field, with that spectrum's dispersion.", "check_against_measurements": {"summary": "Against measurements on dense films and bulk glasses of oxides and oxynitrides, this method's mean error, and its root-mean-square error in a change, were: density 1% low and 5% (45 cases); Young's modulus 18% low and 21% (29 cases); index 1% high and 3% (34 cases); dielectric constant κ 3% low and 37% (76 cases); Tauc gap 13% low and 23% (31 cases, and 1 with no value). Over amorphous materials of all sorts, they were 1% high and 2% for 50 bond lengths, and 1% high and 13% for 53 coordination numbers. No formation energy or thermal conductivity was compared.", "properties": {"density": {"bar": "met", "least_change_taken_as_resolved": "12%"}, "Young's modulus": {"bar": "missed, with an error in a change of 21% (23% among films), against a bar of 11% and 64% for predicting no change", "least_change_taken_as_resolved": "26%"}, "refractive index": {"bar": "missed, with an error in a change of 4.1% among films, against a bar of 3.5% and 19% for predicting no change", "least_change_taken_as_resolved": "7%"}, "dielectric constant κ": {"bar": "missed, with an error in a change of 37% (45% among films), against a bar of 15% and 90% for predicting no change", "least_change_taken_as_resolved": "57%"}, "Tauc gap": {"bar": "missed, with an error in a change of 23%, against a bar of 9% and 39% for predicting no change", "least_change_taken_as_resolved": "26%"}, "mean bond length": {"bar": "missed, with an error in a change of 2.7% among films, against a bar of 2% and 22% for predicting no change", "least_change_taken_as_resolved": "4%"}, "mean coordination number": {"bar": "missed, with an error in a change of 13% (15% among films), against a bar of 10% and 69% for predicting no change", "least_change_taken_as_resolved": "17%"}}}, "atoms_in_the_cell": {"Al": 20, "O": 62, "Si": 13, "Ti": 3}, "density_g_per_cm3": 2.967, "youngs_modulus_gpa": 118.168, "mean_coordination": 4.528, "mean_bond_length_angstrom": 1.777, "formation_energy_ev_per_atom": -3.092, "static_dielectric_constant": 7.366, "refractive_index": 1.672, "tauc_gap_ev": 4.426, "bulk_modulus_gpa": 85.602, "shear_modulus_gpa": 46.526, "electronic_dielectric_constant": 2.743, "hse06_gap_between_levels_at_gamma_ev": 4.443, "failures": [], "structure_from_the_learned_potential": {"cubic_cell_side_angstrom": 10.459, "positions_angstrom": {"Al": [[6.219, 2.312, 5.249], [5.686, 7.935, 10.122], [1.953, 2.117, 10.1], [9.211, 3.276, 5.798], [5.18, 5.382, 9.133], [2.181, 6.265, 5.994], [9.671, 1.073, 1.147], [4.435, 7.476, 4.796], [0.161, 7.039, 3.574], [10.014, 10.423, 6.217], [9.044, 8.662, 0.107], [0.46, 8.009, 8.018], [0.614, 4.384, 3.938], [3.91, 8.29, 7.83], [8.673, 7.99, 5.705], [5.622, 1.435, 2.93], [1.786, 3.38, 6.874], [7.33, 4.182, 7.684], [10.1, 5.451, 7.555], [3.253, 3.186, 2.003]], "O": [[5.929, 1.213, 1.291], [3.333, 7.555, 6.237], [6.417, 0.243, 6.899], [2.294, 0.267, 3.91], [1.157, 0.029, 7.06], [2.523, 2.011, 5.869], [10.298, 0.262, 4.51], [7.517, 7.507, 6.944], [10.126, 8.607, 6.541], [5.766, 6.09, 0.348], [9.173, 6.933, 4.477], [6.565, 1.0, 9.136], [3.619, 7.892, 3.338], [9.357, 7.215, 1.048], [7.32, 4.599, 2.026], [9.464, 6.826, 8.524], [0.197, 8.84, 9.678], [4.968, 7.078, 8.623], [2.393, 8.783, 0.935], [8.74, 2.36, 1.818], [0.069, 2.149, 10.264], [4.699, 4.178, 2.047], [8.972, 10.312, 8.086], [0.636, 0.555, 1.975], [1.38, 5.979, 4.47], [4.363, 1.49, 8.569], [9.44, 1.682, 6.516], [4.011, 10.024, 7.143], [0.495, 3.861, 5.753], [8.728, 4.769, 6.715], [1.033, 6.096, 10.387], [5.926, 0.653, 4.523], [5.08, 9.348, 9.112], [2.968, 4.709, 6.508], [3.139, 6.334, 1.335], [3.978, 1.978, 3.268], [4.938, 8.402, 1.147], [9.195, 3.73, 4.007], [0.24, 4.093, 8.452], [5.663, 8.586, 5.21], [2.085, 2.489, 8.342], [6.826, 2.662, 3.611], [5.848, 3.731, 10.235], [3.448, 5.068, 9.447], [8.357, 2.996, 8.836], [3.505, 2.039, 0.572], [4.789, 3.167, 5.449], [4.888, 5.795, 5.098], [8.722, 10.197, 0.713], [0.147, 5.506, 2.46], [7.325, 2.82, 6.444], [9.42, 4.589, 0.23], [2.066, 0.331, 9.606], [0.762, 8.59, 3.192], [8.082, 9.628, 5.291], [2.29, 8.375, 8.654], [7.216, 5.573, 8.782], [2.033, 3.899, 0.841], [1.012, 6.454, 7.232], [1.899, 3.118, 3.467], [7.495, 8.064, 9.668], [5.481, 4.522, 7.5]], "Si": [[2.635, 1.792, 4.246], [6.517, 9.863, 5.445], [9.746, 3.445, 9.602], [5.315, 0.203, 8.199], [5.931, 4.716, 1.178], [4.593, 4.6, 6.107], [1.78, 9.237, 9.994], [3.55, 7.87, 1.739], [8.083, 3.384, 2.805], [10.185, 5.865, 0.892], [0.816, 10.186, 3.367], [2.477, 5.376, 0.211], [7.829, 7.03, 8.419]], "Ti": [[8.045, 1.223, 7.881], [5.273, 1.955, 10.273], [2.589, 0.771, 7.586]]}}, "structure_relaxed_by_dft": {"cubic_cell_side_angstrom": 10.452, "positions_angstrom": {"Al": [[6.221, 2.304, 5.241], [5.68, 7.93, 10.114], [1.952, 2.119, 10.099], [9.205, 3.285, 5.798], [5.181, 5.377, 9.129], [2.186, 6.262, 5.993], [9.67, 1.081, 1.145], [4.43, 7.468, 4.794], [0.164, 7.031, 3.58], [9.993, 10.411, 6.231], [9.028, 8.663, 0.11], [0.466, 7.999, 8.012], [0.615, 4.383, 3.939], [3.906, 8.286, 7.827], [8.673, 7.976, 5.702], [5.621, 1.43, 2.917], [1.776, 3.38, 6.884], [7.319, 4.175, 7.685], [10.105, 5.444, 7.544], [3.252, 3.187, 2.001]], "O": [[5.943, 1.209, 1.28], [3.332, 7.556, 6.236], [6.412, 0.239, 6.879], [2.298, 0.261, 3.917], [1.145, 0.029, 7.067], [2.511, 2.012, 5.873], [10.291, 0.274, 4.523], [7.517, 7.523, 6.948], [10.129, 8.59, 6.529], [5.764, 6.099, 0.35], [9.163, 6.914, 4.473], [6.564, 1.013, 9.113], [3.605, 7.871, 3.341], [9.351, 7.22, 1.044], [7.321, 4.609, 2.028], [9.461, 6.813, 8.514], [0.185, 8.837, 9.664], [4.957, 7.071, 8.616], [2.372, 8.772, 0.945], [8.745, 2.372, 1.808], [0.069, 2.145, 10.258], [4.694, 4.184, 2.05], [8.963, 10.29, 8.038], [0.636, 0.557, 1.981], [1.38, 5.977, 4.473], [4.359, 1.489, 8.561], [9.438, 1.69, 6.52], [4.005, 10.018, 7.136], [0.494, 3.87, 5.757], [8.72, 4.768, 6.723], [1.028, 6.09, 10.367], [5.937, 0.647, 4.505], [5.092, 9.345, 9.101], [2.962, 4.704, 6.511], [3.13, 6.327, 1.327], [3.976, 1.969, 3.254], [4.918, 8.404, 1.138], [9.193, 3.726, 4.007], [0.245, 4.08, 8.441], [5.669, 8.571, 5.188], [2.088, 2.481, 8.342], [6.821, 2.659, 3.6], [5.85, 3.735, 10.23], [3.452, 5.054, 9.442], [8.346, 2.996, 8.837], [3.512, 2.048, 0.566], [4.78, 3.148, 5.447], [4.88, 5.788, 5.107], [8.714, 10.205, 0.705], [0.151, 5.504, 2.458], [7.324, 2.816, 6.44], [9.409, 4.593, 0.226], [2.067, 0.335, 9.612], [0.756, 8.586, 3.201], [8.091, 9.618, 5.29], [2.287, 8.373, 8.653], [7.197, 5.571, 8.777], [2.023, 3.888, 0.836], [1.023, 6.449, 7.235], [1.903, 3.121, 3.468], [7.49, 8.058, 9.666], [5.474, 4.503, 7.501]], "Si": [[2.638, 1.792, 4.248], [6.52, 9.85, 5.426], [9.739, 3.443, 9.599], [5.317, 0.203, 8.181], [5.927, 4.724, 1.18], [4.582, 4.583, 6.108], [1.768, 9.235, 9.994], [3.534, 7.862, 1.74], [8.081, 3.389, 2.802], [10.177, 5.867, 0.892], [0.816, 10.184, 3.379], [2.469, 5.366, 0.204], [7.826, 7.023, 8.419]], "Ti": [[8.045, 1.228, 7.867], [5.273, 1.956, 10.266], [2.582, 0.77, 7.582]]}}, "run_times": ["melt and quench on the learned potential PET-MAD-S 1.6 (with VASP's single points, to correct its pressure), 6 runs (98 to 101 atoms): 2,735 to 3,035 s each on 4 vCPUs (Intel Xeon).", "r²SCAN+rVV10 relaxation in VASP, 6 runs (98 to 101 atoms): 186 to 714 s each on 16 vCPUs (AMD EPYC, Intel Xeon).", "r²SCAN response to a field in VASP, 4 runs (98 to 101 atoms): 686 to 3,001 s each on 16 vCPUs (AMD EPYC, Intel Xeon).", "r²SCAN+rVV10 force constants in VASP, 4 runs (98 to 101 atoms): 502 to 2,577 s each on 16 vCPUs (AMD EPYC, Intel Xeon).", "r²SCAN+rVV10 elastic constants in VASP, 6 runs (98 to 101 atoms): 934 to 1,396 s each on 16 vCPUs (AMD EPYC, Intel Xeon).", "HSE06 levels in VASP, 4 runs (98 to 101 atoms): 120 to 285 s each on 16 vCPUs (AMD EPYC, Intel Xeon).", "r²SCAN optical spectrum in VASP, 4 runs (98 to 101 atoms): 298 to 675 s each on 16 vCPUs (AMD EPYC, Intel Xeon)."]}